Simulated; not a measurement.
{"formula": "CaZn3Ga2", "space_group": "Immm", "property": "electric field gradients and quadrupole couplings", "method": {"name": "r²SCAN", "program": "dft", "known_error": "In our tests on 74 crystals, 83 quadrupole couplings of various elements lay typically 10% from the measured ones, and within 25% four times in five, though small ones can be far off."}, "notes": ["The gradients are for atoms at rest. Vzz is the tensor's principal value of largest size. A coupling is the size of eQVzz/h, for the isotope's tabulated quadrupole moment Q (Stone, IAEA, INDC(NDS)-0833, 2021). A site's number counts its element's sites in the structure's order."], "caution": "Some of these results are doubtful; see the notes after them.", "structure": {"cell": {"a": 4.318, "b": 7.569, "c": 13.423}, "sites": [["Ca", "4i", 0, 0, 0.1362], ["Zn", "4g", 0, 0.338, 0], ["Zn", "8l", 0, 0.1943, 0.331], ["Ga", "4h", 0, 0.3353, 0.5], ["Ga", "4j", 0.5, 0, 0.3146]], "relaxed_in": "r²SCAN", "starting_structure": "a calculated one from the Alexandria database"}, "values": {"sites": {"Ca": {"Vzz_1e21_V_per_m2": 1.21, "asymmetry": 0.74, "isotope": "43Ca", "quadrupole_coupling_size_MHz": 1.2, "highest_NQR_line_MHz": 0.242}, "Zn1": {"Vzz_1e21_V_per_m2": -4.74, "asymmetry": 0.77, "isotope": "67Zn", "quadrupole_coupling_size_MHz": 14.0, "highest_NQR_line_MHz": 3.84}, "Zn2": {"Vzz_1e21_V_per_m2": -3.46, "asymmetry": 0.95, "isotope": "67Zn", "quadrupole_coupling_size_MHz": 10.2, "highest_NQR_line_MHz": 2.72}, "Ga1": {"Vzz_1e21_V_per_m2": -1.29, "asymmetry": 0.21, "Vzz_axis": "along a", "isotope": "69Ga", "quadrupole_coupling_size_MHz": 5.34, "highest_NQR_line_MHz": 2.69}, "Ga2": {"Vzz_1e21_V_per_m2": -5.32, "asymmetry": 0.07, "Vzz_axis": "along a", "isotope": "69Ga", "quadrupole_coupling_size_MHz": 22.0, "highest_NQR_line_MHz": 11.0}}}, "ground_state": {"method": "r²SCAN", "program": "dft", "energy_above_hull_meV_per_atom": 101, "magnetic_order": "none"}, "notes_on_the_results": {"notes": ["At Ga1, a coarser mesh of k-points changes the gradient by 11%.", "By Löwdin's projections, Ga1's p orbital along the axis of Vzz holds 1.10 electrons, and the two across it 1.01 each on average; Ga2's p orbital along the axis of Vzz holds 1.14 electrons, and the two across it 1.04 each on average. These counts move charge from anions to cations, so they compare only between sites with like neighbours, and to about 0.03 electron. In our tests an imbalance of under 0.2 electron followed the gradient poorly.", "At Ca, Zn1 and Zn2, a coarser mesh of k-points may change the gradient by up to a quarter, or by 0.04 × 10²¹ V/m² where it is small.", "Where the asymmetry is near 1, Vzz's sign and axis say little."]}, "run_times": {"this_property": ["r²SCAN single point with electric field gradients (12 atoms, 960 k-points): 30 s on 16 vCPUs (Intel Xeon).", "r²SCAN single point with electric field gradients (12 atoms, 384 k-points): 47 s on 4 vCPUs (Intel Xeon).", "r²SCAN single point (12 atoms, 384 k-points): 66 s on 4 vCPUs (Intel Xeon).", "Together these used 16 vCPU-minutes."]}}